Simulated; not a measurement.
{"formula": "PtO2", "space_group": "Pnnm", "property": "point defect", "of": {"defect": "O vacancy"}, "method": {"name": "r²SCAN supercell at one k-point, searched from several starting structures in PBEsol, corrected for its size, and set against HSE06's band edges", "program": "VASP 6.6.1, with our DFT code for the band edges and the permittivity, and pydefect 0.10.1 for the correction", "known_error": "Seven anion vacancies' levels were 0.6 eV from measured ones on average; formation energies were 0.5 eV off for Schottky and Frenkel pairs, nearly all in halides, and a like calculation of neutral oxygen vacancies was 0.8 eV off."}, "notes": ["Charges from +2 to −2 were calculated, in a supercell of 78 atoms whose images lie 9.6 Å apart. There, at one mean-value k-point, away from Γ, VASP relaxed twelve defect structures with PBEsol, and then, with r²SCAN, the best at each charge that the defect held. A relaxation stops, often at its first step in the second functional, once it is predicted to gain under 4 meV more in the first or 8 meV in the second, and that gain is counted. One that runs out of steps may have up to 50 meV left. The size correction (after Kumagai and Oba) uses a static permittivity of 14.7 to 15.2 by axis.", "This method has missed carriers that trap themselves on low-spin Co in its oxides, so it may miss one on Pt here, and a level near a band edge may in truth be deeper.", "The remaining notes are on the crystal's structure and ground state.", "The measured crystal that matches it was made under high pressure, and may be only metastable at normal pressure."], "caution": "Some of these results are doubtful; see the notes after them.", "values": {"host_band_gap_eV": 2.04, "stable_charges": [0, -1], "further_charges_may_be_stable": true, "transition_levels": [{"charges": "0/-1", "above_valence_band_eV": null, "below_conduction_band_eV": null}], "formation_energy_with_fermi_level_at_valence_band_top_eV": {"0": 1.93, "-1": null}, "formation_energy_with_fermi_level_in_mid_gap_eV": 1.93, "growth_for_these_energies": {"chemical_potentials_from_elements_at_0_K_eV": {"O": -0.8}, "in_equilibrium_with": ["solid Pt₃O₄ from the Materials Project"]}, "unpaired_electrons": {"0": 0, "-1": 1}}, "structure": {"cell": {"a": 4.53, "b": 4.51, "c": 3.147}, "sites": [["Pt", "2a", 0, 0, 0], ["O", "4g", 0.2621, 0.3578, 0]], "relaxed_in": "r²SCAN", "starting_structure": "a measured one from the Crystallography Open Database"}, "ground_state": {"method": "r²SCAN", "program": "our DFT code", "energy_above_hull_meV_per_atom": 0, "magnetic_order": "none"}, "notes_on_the_results": {"notes": ["Aligned by the mean electrostatic potential, HSE06's valence-band top lies 0.93 eV below r²SCAN's, and its conduction-band bottom 0.34 eV above r²SCAN's, whose gap is 0.78 eV with the supercell's settings. These values leave out spin–orbit coupling, which hardly changes the ground state's gap. Unless it is said below, a deep level stays put while those edges move, so its depth changes by that edge's shift.", "At a charge of −1 the electron has a wide orbital made of the band's own states, so that electron's energy is counted from the conduction-band bottom, and moves with it from r²SCAN to HSE06. It isn't clear whether one of its orbitals shifts with a band edge from r²SCAN to HSE06, which leaves its donor level (between 1.27 and 2.04 eV below the conduction-band bottom) and its acceptor level (between 1.49 and 1.83 eV above the valence-band top) unsettled.", "At a charge of +1, with one unpaired electron and 42% of the atoms' spin on two Pt and one O, its 3 nearest Pt (at first 2.01 Å away) move about 0.05 Å inwards. At a charge of 0, its 3 nearest Pt (at first 2.01 Å away) move about 0.1 Å inwards. At a charge of −1, with one unpaired electron and 49% of the atoms' spin on two Pt, its 3 nearest Pt (at first 2.01 Å away) move about 0.1 Å inwards.", "By these energies the crystal can't form from O₂ at 1000 K and 1 bar (−1.10 eV for O), so the growth that needs the least of that gas is taken, whether or not it is the best.", "At a charge of +1 the defect can capture an electron from the conduction-band bottom, which frees 1.27 eV. Its luminescence isn't settled, since its level (+1/0) turns on whether one of its orbitals moves with a band edge, which is in doubt, so these numbers are only for information. The atoms then move, by 0.9 amu^½ Å in mass-weighted distance, and give 0.10 eV to phonons, so the emission peaks at 1.18 eV. By the forces that set off that motion, the phonons' mean energy is 42 meV, and so the Huang–Rhys factor is 2.3. That makes the band 0.15 eV wide at half its height in the cold, and 0.19 eV at 300 K. The two states' parabolas cross 3.5 eV up, which is the classical barrier to capture without light. Any error in HSE06's gap passes into these energies.", "The energy at a charge of +1 turns on whether one of its orbitals shifts with a band edge from r²SCAN to HSE06, so neither that nor its levels are settled. Whether a charge more positive than 0 is stable isn't known, since that turns on an energy that this method can't give.", "These numbers aren't settled, and are only for information. With the Fermi level at the valence-band top, the formation energy came out at 2.47 eV at a charge of +2, 1.17 eV at +1, 3.76 eV at −1 and 5.89 eV at −2. Counted from the valence-band top, the runs put the level (+1/0) at 0.77 eV and the level (0/−1) at 1.83 eV.", "The remaining notes are on the crystal's structure and ground state.", "In our tests on compounds of Rh, Ir, Pd, Pt or Au with oxygen or a halogen, so narrow a gap in r²SCAN was typically 45 to 65% narrower than HSE06's, which may itself be too wide."]}, "run_times": {"this_property": ["Our DFT code, r²SCAN single point (6 atoms, 175 k-points): 6 s on 4 vCPUs (AMD EPYC).", "Our DFT code, HSE06 single point with band energies (6 atoms, 250 k-points, bands at 10 k-points): 53 s on 16 vCPUs (AMD EPYC).", "Our DFT code, r²SCAN single point with band energies (6 atoms, 441 k-points, bands at 4 k-points): 6 s on 4 vCPUs (AMD EPYC).", "Our DFT code, r²SCAN DFPT Γ-point phonons, permittivity and Born charges with their ground state (6 atoms, 350 k-points, further k-points of its own for the field's response): 16 s on 16 vCPUs (AMD EPYC).", "pydefect, finite-size charge corrections, 14 runs: 2 to 3 s each on 4 vCPUs, summing to 33 s.", "Its runs, timed or not, include those on the perfect crystal, and any on an element, but not those behind its hull of competing phases."]}}